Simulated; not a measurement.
{"formula": "Y3RhPd2", "space_group": "P4/mmm", "property": "relaxed structure and formation energy", "method": {"name": "r²SCAN", "program": "dft", "known_error": "On alloys and other crystals with few anions or none in our tests, it missed measured formation enthalpies by 0.05 eV per atom and volumes by 1.5% on average. Its competing phases and elements may have used any of our builds. Put on one zero, their energies agreed within 0.13 meV per atom in nine of ten, but about one magnetic run in fifty ended in another state."}, "notes": ["A learned potential took the relaxation's first steps, and DFT finished it. No distortion of lower symmetry was looked for, except any that an order of spins or orbitals brings, so the crystal may be unstable against one.", "The hull is built from a list of measured and predicted phases of these elements, in the same method. Most of those were relaxed by a learned potential and then loosely by DFT, which in a few left the potential's cell as it was.", "In our tests the cohesive energies of 22 transition metals missed by 0.4 eV per atom on average, and a compound carries its elements' errors in proportion.", "The states at the Fermi level are averaged over about 0.1 eV.", "A label such as Y1 counts that element's sites, in the structure's order.", "The formation energy is relative to hcp Y (ferromagnetic in r²SCAN, unlike the real metal; the moments lower that metal by about 40 meV per Y atom), fcc Rh and fcc Pd (ferromagnetic in r²SCAN, unlike the real metal; the moments lower that metal by about 10 meV per Pd atom)."], "caution": "Some of these results are doubtful; see the notes after them.", "values": {"formation_energy_eV_per_atom": -0.885, "energy_above_hull_meV_per_atom": 20, "cohesive_energy_eV_per_atom": 5.22, "band_gap_eV": 0.0, "states_at_fermi_level_per_eV_per_atom": 0.58, "unenhanced_sommerfeld_coefficient_mJ_per_K2_per_mol_of_atoms": 1.37, "density_g_per_cm3": 7.71, "volume_Å3_per_atom": 20.92, "magnetic_order": "none", "dimensions_of_bonding": 3, "is_polar": false, "nearest_neighbours_Å": {"Y–Rh": 2.97, "Y–Pd": 3.01}, "neighbours": {"Y1": "8 Pd at 3.01 Å and 6 Y (4 at 3.46 and 2 at 3.55 Å)", "Y2": "4 Rh at 2.97 Å, 4 Pd at 3.03 Å and 6 Y (1 at 3.37, 4 at 3.46 and 1 at 3.55 Å)", "Rh": "8 Y at 2.97 Å, 4 Rh at 3.46 Å and 2 Pd at 3.48 Å", "Pd": "8 Y (4 at 3.01 and 4 at 3.03 Å), 5 Pd (4 at 3.46 and 1 at 3.52 Å) and 1 Rh at 3.48 Å"}, "lowest_mixture_of_other_formulas": [{"formula": "YPd", "space_group": "Cmcm", "share_of_atoms": 0.667, "formation_energy_eV_per_atom": -0.921, "structure_is_from": "the Materials Project"}, {"formula": "YRh", "space_group": "Pm-3m", "share_of_atoms": 0.333, "formation_energy_eV_per_atom": -0.874, "structure_is_from": "the Materials Project"}], "energy_above_that_mixture_meV_per_atom": 20}, "structure": {"cell": {"a": 3.46, "c": 10.482}, "sites": [["Y", "1a", 0, 0, 0], ["Y", "2g", 0, 0, 0.3391], ["Rh", "1d", 0.5, 0.5, 0.5], ["Pd", "2h", 0.5, 0.5, 0.1678]], "relaxed_in": "r²SCAN", "before_relaxation": {"source": "a calculated one from the Alexandria database", "space_group": "P4/mmm", "cell": {"a": 3.459, "c": 10.659}, "sites": [["Y", "1a", 0, 0, 0], ["Y", "2g", 0, 0, 0.3408], ["Rh", "1d", 0.5, 0.5, 0.5], ["Pd", "2h", 0.5, 0.5, 0.1674]]}}, "notes_on_the_results": {"notes": ["Another structure of this formula, one from Alexandria in space group Cmmm, lies 1 meV per atom above the crystal, which counts as a tie, and has nearly the same volume.", "No lower state came from starting with parallel or opposed spins. The first, coarse run had moments, which died in the relaxation."]}, "run_times": {"relaxation_and_ground_state": ["The learned potential PET-MAD, first guess at the structure, which DFT may not use (6 atoms): 8 s on 4 vCPUs (AMD EPYC).", "r²SCAN single point, 10 runs: from 7 s (6 atoms, 256 k-points, light settings) to 30 s (12 atoms, 128 k-points, spin-polarised, light settings) on 4 vCPUs, summing to 2.6 min.", "r²SCAN relaxation, 3 runs (6 atoms, 4 steps): from 6 s to 12 s (both of those: 288 k-points, spin-polarised) on 16 vCPUs (AMD EPYC), summing to 26 s.", "r²SCAN single point with band energies (6 atoms, 384 k-points, bands at 164 k-points): 12 s on 4 vCPUs (AMD EPYC).", "Together these used 19 vCPU-minutes."]}}